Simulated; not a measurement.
{"material": "amorphous Co₈₆Hf₁₄", "nominal_atomic_percent": {"Co": 86.0, "Hf": 14.0}, "how_its_cells_were_made": "The learned potential PET-OMat-S 1.0 cooled 4 melts of about 100 atoms (starting temperature 1600 to 2000 K) at 13 to 15 K/ps, with its pressure corrected to DFT's, to 45% of their starting temperature, and then to 300 K in a few ps. VASP, in r²SCAN at one k-point, with collinear spin from a ferromagnetic start, then relaxed each glass's atoms and volume at 0 K. So fast a quench leaves more disorder than a real glass has, and the composition may really crystallise or unmix.", "cell": "Number 3 of 4. One cell's values scatter about the glass's.", "atoms_in_the_cell": {"Co": 86, "Hf": 14}, "structure": {"method": "A learned potential's quench, relaxed in r²SCAN by VASP.", "cubic_cell_side_angstrom": 10.692, "positions_angstrom": {"Co": [[4.4, 3.89, 5.77], [10.58, 3.17, 3.81], [2.18, 5.13, 10.61], [2.92, 3.34, 1.47], [5.31, 9.01, 9.77], [0.25, 8.53, 9.67], [1.93, 10.52, 4.27], [2.05, 4.09, 6.02], [3.77, 5.57, 4.34], [3.23, 3.19, 9.81], [8.16, 3.25, 3.71], [9.8, 1.75, 9.68], [5.21, 6.41, 6.2], [4.79, 10.32, 7.61], [6.99, 5.11, 9.43], [6.02, 7.09, 0.38], [3.54, 1.27, 2.7], [6.31, 4.67, 7.19], [2.71, 1.22, 0.49], [9.55, 3.43, 1.62], [4.1, 1.09, 9.22], [9.39, 4.42, 10.14], [6.01, 8.68, 2.39], [7.93, 7.4, 1.92], [3.95, 8.17, 1.47], [0.13, 10.56, 6.06], [5.96, 8.59, 6.5], [1.64, 1.46, 9.18], [0.83, 6.16, 6.98], [2.94, 2.46, 7.42], [1.98, 6.96, 8.84], [2.36, 10.01, 1.83], [8.18, 9.65, 3.04], [10.37, 4.07, 6.06], [6.61, 2.88, 5.55], [3.83, 6.94, 10.22], [10.07, 7.48, 3.04], [7.58, 6.78, 7.15], [5.0, 2.19, 0.75], [9.7, 6.55, 5.56], [5.97, 0.44, 2.49], [7.1, 2.29, 1.9], [3.17, 5.67, 2.12], [6.69, 0.75, 6.72], [7.31, 9.26, 8.23], [9.77, 8.98, 4.68], [0.78, 2.69, 0.36], [7.37, 1.1, 4.19], [9.05, 10.03, 9.76], [9.84, 5.97, 1.2], [0.91, 4.52, 1.89], [7.27, 9.44, 0.6], [8.21, 4.71, 5.65], [5.81, 6.98, 8.62], [5.43, 6.3, 2.53], [1.06, 8.22, 5.27], [6.05, 9.84, 4.62], [2.48, 3.39, 3.75], [0.2, 1.93, 7.29], [4.62, 10.44, 0.81], [0.29, 9.7, 2.7], [8.21, 10.12, 5.67], [1.29, 1.89, 5.2], [10.67, 6.28, 9.67], [9.99, 0.68, 3.98], [5.69, 3.3, 9.54], [2.53, 8.01, 3.53], [9.29, 5.49, 7.88], [9.09, 1.95, 5.68], [0.34, 10.5, 8.46], [8.91, 0.44, 7.68], [4.68, 4.86, 0.41], [3.97, 8.03, 7.82], [4.78, 7.7, 4.29], [4.11, 9.81, 3.34], [2.32, 0.29, 7.0], [6.29, 5.18, 4.45], [0.57, 10.63, 0.3], [5.27, 2.44, 7.51], [1.08, 1.53, 2.46], [9.14, 5.34, 3.45], [2.85, 6.85, 6.09], [7.75, 2.85, 10.53], [9.62, 8.77, 1.02], [1.66, 8.74, 7.39], [3.51, 9.21, 5.68]], "Hf": [[7.52, 7.48, 4.51], [8.3, 7.33, 9.91], [8.26, 3.06, 7.91], [9.73, 8.39, 7.33], [5.12, 3.4, 3.15], [6.7, 0.72, 9.64], [1.1, 5.74, 4.16], [3.84, 5.1, 8.16], [1.36, 7.47, 1.15], [4.27, 1.16, 5.24], [7.33, 4.94, 1.42], [2.71, 9.56, 9.72], [0.84, 4.02, 8.59], [9.1, 0.81, 1.46]]}}, "density": {"method": "The volume that VASP's r²SCAN gave after the learned potential's quench.", "known_error": "Against 31 measured amorphous metals it was 3% high on average, and its root-mean-square error in a change was 9%.", "g_per_cm3": 10.3}}